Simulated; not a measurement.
{"formula": "Sr2SmSbO6", "space_group": "P2_1/c", "property": "large polarons", "method": {"name": "r²SCAN, by Fröhlich's model and Feynman's solution of it, from the band masses, the Born charges and the vibrations at Γ", "program": "our DFT code", "known_error": "In our tests on six simple semiconductors and halides, the electrons' coupling lay within 20% of the value that follows from measurements in five (listed by Devreese, arXiv:cond-mat/0004497) and was half of it in CuCl (whose measured phonon we took from memory), and holes, edges of d or f bands and compounds of Pb, Bi or Po weren't tested; none of those tests used our PAW files with 4f in the core."}, "notes": ["Spin–orbit coupling is left out. Where an edge is made of the levels of Sb, other than s levels, it can change that carrier's mass severalfold, and the other values change with the mass.", "With 4f held in the core, the band edges are those of the other electrons, and the real crystal may have a 4f level between them.", "Masses are in electron masses, at the polar phonons' energy from each band edge, and α is the Fröhlich coupling. The model leaves out short-range forces, which can trap a carrier whatever its α.", "Here k is in the reciprocal vectors of the cell that is given.", "The remaining notes are on the crystal's structure and ground state.", "Sm is calculated as trivalent, with its 4f electrons held in the core, so their moment and levels are left out. Its PAW file is pslibrary's, regenerated with an added f projector that was set by agreement with VASP.", "Sm's empty 4f level may really lie below the conduction band, and narrow the gap.", "The gap in r²SCAN is usually too narrow, unless a real 4f level lies inside it.", "The ground state's values with spin–orbit coupling are our DFT code's without it, plus the changes that VASP finds in r²SCAN, since our DFT code can't add it with our PAW files that hold 4f electrons in the core."], "caution": "The crystal's structure or ground state is in some doubt; see the notes after the results.", "values": {"electron_frohlich_coupling": 2.17, "electron_polaron_binding_meV": 132, "electron_polaron_mass_m_e": 0.7, "hole_frohlich_coupling": null, "hole_polaron_binding_meV": null, "hole_polaron_mass_m_e": null, "mean_longitudinal_polar_phonon_meV": 59}, "structure": {"cell": {"a": 5.859, "b": 5.948, "c": 10.159, "beta": 124.89}, "sites": [["Sr", "4e", 0.2602, 0.0388, 0.7503], ["Sm", "2a", 0, 0, 0], ["Sb", "2d", 0.5, 0, 0.5], ["O", "4e", 0.1845, 0.0268, 0.2691], ["O", "4e", 0.2714, 0.6933, 0.0429], ["O", "4e", 0.3582, 0.2276, 0.0473]], "relaxed_in": "r²SCAN", "starting_structure": "a calculated one from the Materials Project"}, "ground_state": {"method": "r²SCAN", "program": "our DFT code", "energy_above_hull_meV_per_atom": 0, "magnetic_order_without_4f_moments": "none"}, "notes_on_the_results": {"notes": ["ε∞ is 3.76 and ε₀ is 17.1, and 1/ε∞ − 1/ε₀, as a mean over directions, is 0.207. The longitudinal polar modes that screen most lie between 29 and 87 meV. One mean stands for them only roughly.", "Electrons, at Γ: the conductivity mass is 0.46, and α uses ⟨√m⟩² = 0.45, over 2 bands. Summed over the polar modes, α is 2.17, and with a mean phonon of 59 meV the length √(ħ/2mω) is 12.0 Å. The polaron is bound by 132 meV, and its mass is 0.70. The bands' mixing, which is left out, would make the polaron heavier. Another valley at a point near k = (0.5, 0.5, −0.5), 0.14 eV further from the gap, is left out.", "Holes, at the zone-boundary point k = (0, 0.5, 0.5): the conductivity mass is 4.1, and α uses ⟨√m⟩² = 4.6, over 2 bands. Summed over the polar modes, α is 6.94, and with a mean phonon of 59 meV the length √(ħ/2mω) is 3.7 Å. The polaron is bound by 474 meV, and its mass is 160. With the band's anisotropy, the coupling is taken to add to the polaron's mass as α = 8.32 would in a round band. The bands' mixing, which is left out, would make the polaron heavier. By direction and band, the masses run from about 1.3 to 16 or more, so one mass stands for them only roughly. The polaron's binding and mass are unsure, since so strongly coupled a carrier may well trap itself and hop, which a large polaron's model doesn't describe. None of these numbers for the holes counts as a value, since in r²SCAN another valley at the zone-boundary point k = (0.5, 0, 0), or a flat stretch of the band, lies within 0.05 eV of their edge, and the model leaves that out.", "The remaining notes are on the crystal's structure and ground state.", "Learned potentials relaxed some other structures of this formula and put them higher, and DFT didn't calculate them, so one may still be lower."]}, "run_times": {"this_property": ["Our DFT code, r²SCAN DFPT Γ-point phonons, permittivity and Born charges with their ground state (20 atoms, 36 k-points, 144-point k-mesh for the field's response in a reduced basis): 7.5 min on 16 vCPUs (AMD EPYC).", "Our DFT code, r²SCAN single point with band energies, 2 runs (20 atoms, 36 k-points, bands at 105 k-points): 13 to 14 s each on 16 vCPUs (AMD EPYC).", "Our DFT code, r²SCAN single point with band energies, 6 runs (20 atoms, 36 k-points): from 9 s (bands at 5 k-points) to 15 s (bands at 15 k-points) on 4 vCPUs (AMD EPYC), summing to 70 s.", "Together these used 2.2 vCPU-hours."]}}